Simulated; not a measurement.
{"material": "amorphous Si₆₈H₁₄O₁₀N₈ at 2.371 g/cm³", "family": "covalent amorphous films", "design": {"base": "Si", "second": "H", "second_percent": 14, "third": "N", "third_percent": 8, "fourth": "O", "fourth_percent": 10, "packing": 100}, "nominal_atomic_percent": {"H": 14.0, "N": 8.0, "O": 10.0, "Si": 68.0}, "method": "One cell of this glass, which learned potentials quenched from the melt and DFT then relaxed. One cell's values scatter about the glass's. Springs hindered gas molecules from forming while it was hot, and O from bonding to C or H. The density is an input. So fast a quench leaves far more dangling bonds than a real film has, and the composition may really crystallise or unmix. VASP then calculated the cells in r²SCAN+rVV10 at one k-point, without spin. A cell counts as relaxed if no force is over 0.15 eV/Å. A learned potential proposes how the ions follow a strain or a field, and directions in which it slides are pinned. That can leave one cell's modulus a fifth too high. The moduli are Voigt's averages, an upper bound. Neighbours are counted within 0.4 Å of the sum of their covalent radii but not across four-membered rings, and their means are over the atoms other than hydrogen. The mean bond length averages each kind of bond's median, and leaves out bonds to hydrogen. The formation energy is from the elements' crystals and molecules, whose runs had their own cutoff and k-meshes, with no correction. The electrons' responses are plain r²SCAN's. The spectrum is of independent electrons on a finer mesh, with the empty bands raised by HSE06's shift. The index is at 633 nm, from ε∞ in a finite field, with that spectrum's dispersion. A defect's absorption can pull a cell's index below √ε∞.", "check_against_measurements": {"summary": "Against measurements on deposited films, at their measured densities, this method's mean error, and its root-mean-square error in a change, were: Young's modulus 15% high and 31% (9 cases, and 4 with no value); index 31% high and 76% (10 cases, and 7 with no value); dielectric constant κ 4% low and 23% (13 cases, and 1 with no value). Over amorphous materials of all sorts, they were 1% high and 2% for 50 bond lengths, and 1% high and 13% for 53 coordination numbers. The index did no better than predicting no change. No formation energy or thermal conductivity was compared.", "properties": {"Young's modulus": {"bar": "missed, with an error in a change of 31%, against a bar of 22% and 143% for predicting no change", "least_change_taken_as_resolved": "37%"}, "dielectric constant κ": {"bar": "missed, with an error in a change of 23%, against a bar of 15% and 40% for predicting no change", "least_change_taken_as_resolved": "27%"}, "mean bond length": {"bar": "missed, with an error in a change of 2.7% among films, against a bar of 2% and 22% for predicting no change", "least_change_taken_as_resolved": "4%"}, "mean coordination number": {"bar": "missed, with an error in a change of 13% (15% among films), against a bar of 10% and 69% for predicting no change", "least_change_taken_as_resolved": "17%"}}, "failed": {"refractive index": "an error in a change of 76%, against a bar of 3.5% and 18% for predicting no change"}}, "atoms_in_the_cell": {"H": 15, "N": 9, "O": 11, "Si": 74}, "density_g_per_cm3": 2.371, "youngs_modulus_gpa": 107.53, "mean_coordination": 3.691, "mean_bond_length_angstrom": 2.156, "formation_energy_ev_per_atom": -0.376, "pressure_gpa": 1.946, "bulk_modulus_gpa": 77.656, "shear_modulus_gpa": 42.361, "hse06_gap_between_levels_at_gamma_ev": 0.855, "failures": ["It gave no response to a field. Its ε∞ was very uneven or far too large, as a level in the gap can make it, and is left out."], "structure_from_the_learned_potential": {"cubic_cell_side_angstrom": 11.882, "positions_angstrom": {"H": [[11.675, 1.833, 9.911], [6.909, 3.735, 7.637], [6.708, 3.413, 4.242], [9.023, 2.97, 2.11], [4.077, 0.675, 8.87], [1.022, 0.039, 10.136], [8.495, 0.74, 2.99], [6.344, 5.61, 9.513], [9.409, 0.994, 0.772], [10.172, 10.549, 8.189], [9.889, 4.45, 5.208], [0.283, 4.716, 4.532], [4.232, 0.051, 11.557], [7.927, 4.527, 5.614], [2.918, 4.484, 10.915]], "N": [[0.82, 4.765, 9.38], [11.46, 1.843, 2.095], [8.098, 6.106, 7.693], [2.243, 2.396, 9.511], [11.27, 2.254, 4.796], [0.758, 3.321, 11.836], [8.041, 8.828, 8.382], [0.044, 2.785, 7.571], [9.882, 4.246, 8.796]], "O": [[7.034, 1.623, 5.607], [4.992, 2.954, 9.499], [7.877, 0.197, 7.698], [11.414, 0.363, 6.628], [6.724, 0.974, 10.024], [9.197, 1.512, 9.419], [5.857, 2.583, 0.022], [8.898, 11.636, 5.32], [9.379, 2.057, 6.637], [9.944, 3.246, 11.239], [7.58, 3.457, 10.055]], "Si": [[8.184, 7.734, 7.059], [10.469, 3.311, 2.173], [0.039, 6.253, 6.83], [11.402, 9.78, 7.814], [11.702, 9.373, 2.325], [8.216, 0.569, 1.534], [9.164, 3.068, 9.841], [10.178, 7.522, 5.808], [1.977, 9.869, 3.311], [8.299, 0.888, 6.299], [5.466, 8.674, 10.358], [3.024, 7.21, 1.072], [2.121, 7.549, 10.795], [0.85, 11.695, 7.544], [1.621, 6.116, 2.737], [4.814, 5.892, 0.295], [11.041, 7.675, 8.828], [10.988, 1.91, 6.437], [3.274, 4.661, 5.435], [11.409, 7.034, 2.217], [11.506, 4.329, 8.173], [2.749, 4.075, 3.219], [9.066, 8.625, 9.77], [5.666, 6.768, 3.652], [3.171, 10.89, 11.7], [6.747, 3.872, 2.841], [8.857, 9.337, 2.998], [1.741, 6.483, 5.126], [1.894, 8.799, 5.474], [1.051, 11.755, 11.611], [6.771, 9.922, 8.876], [9.561, 7.126, 3.586], [3.776, 6.525, 7.937], [4.718, 4.895, 2.368], [11.094, 4.125, 0.155], [9.223, 5.842, 8.963], [5.998, 8.995, 0.739], [9.204, 10.605, 10.924], [2.735, 1.836, 2.489], [6.286, 8.178, 5.82], [8.056, 0.276, 9.342], [5.194, 5.949, 6.023], [4.939, 1.07, 2.872], [7.956, 10.218, 0.983], [2.529, 0.477, 6.009], [5.142, 6.397, 9.867], [5.44, 1.47, 5.216], [8.605, 6.716, 11.056], [3.784, 2.128, 8.75], [1.729, 0.242, 3.866], [10.944, 3.894, 4.325], [3.169, 8.817, 7.601], [6.899, 6.83, 0.791], [3.268, 9.354, 9.94], [6.293, 2.501, 10.356], [11.43, 9.448, 5.52], [7.705, 5.969, 2.821], [10.72, 6.412, 0.106], [3.673, 2.548, 6.439], [10.041, 10.963, 4.293], [0.777, 1.73, 8.818], [5.231, 9.73, 7.131], [1.591, 6.242, 8.832], [3.732, 9.439, 1.593], [11.459, 0.96, 3.625], [11.313, 10.156, 0.116], [7.168, 4.926, 6.813], [6.482, 2.056, 1.453], [0.913, 1.869, 0.946], [4.818, 10.628, 3.417], [1.733, 3.75, 10.463], [4.532, 11.284, 5.647], [6.512, 9.016, 3.657], [11.835, 8.13, 10.94]]}}, "structure_relaxed_by_dft": {"cubic_cell_side_angstrom": 11.882, "positions_angstrom": {"H": [[11.637, 1.834, 9.901], [6.962, 3.692, 7.639], [6.999, 3.321, 4.2], [9.026, 2.998, 2.213], [4.036, 0.642, 8.82], [0.957, 0.058, 10.114], [8.41, 0.833, 3.014], [6.367, 5.537, 9.571], [9.441, 1.019, 0.833], [10.216, 10.636, 8.26], [9.982, 4.503, 5.191], [0.374, 4.643, 4.525], [4.233, 0.083, 11.512], [8.01, 4.478, 5.615], [2.925, 4.463, 10.946]], "N": [[0.798, 4.738, 9.416], [11.456, 1.828, 2.107], [8.112, 6.102, 7.699], [2.222, 2.389, 9.501], [11.234, 2.236, 4.789], [0.733, 3.286, 11.84], [8.063, 8.864, 8.343], [0.028, 2.784, 7.555], [9.862, 4.213, 8.796]], "O": [[6.985, 1.651, 5.644], [4.963, 2.926, 9.496], [7.844, 0.216, 7.707], [11.372, 0.362, 6.63], [6.691, 0.967, 10.06], [9.156, 1.489, 9.434], [5.81, 2.617, 0.026], [8.856, 11.68, 5.311], [9.351, 2.079, 6.642], [9.909, 3.249, 11.244], [7.552, 3.453, 10.07]], "Si": [[8.19, 7.731, 7.06], [10.482, 3.307, 2.181], [0.048, 6.243, 6.859], [11.369, 9.793, 7.817], [11.742, 9.39, 2.337], [8.204, 0.614, 1.547], [9.132, 3.043, 9.84], [10.177, 7.528, 5.81], [2.004, 9.908, 3.337], [8.266, 0.914, 6.32], [5.48, 8.64, 10.287], [3.023, 7.237, 1.083], [2.122, 7.534, 10.795], [0.815, 11.705, 7.532], [1.628, 6.141, 2.759], [4.818, 5.913, 0.327], [10.994, 7.697, 8.809], [10.956, 1.915, 6.431], [3.295, 4.693, 5.421], [11.418, 7.041, 2.218], [11.489, 4.322, 8.186], [2.764, 4.083, 3.201], [9.069, 8.643, 9.758], [5.635, 6.809, 3.618], [3.18, 10.909, 11.625], [6.83, 3.875, 2.845], [8.827, 9.375, 3.023], [1.736, 6.486, 5.156], [1.869, 8.795, 5.491], [1.043, 11.738, 11.585], [6.76, 9.932, 8.842], [9.561, 7.161, 3.58], [3.803, 6.477, 7.974], [4.765, 4.843, 2.384], [11.073, 4.106, 0.145], [9.252, 5.83, 8.964], [6.03, 9.013, 0.659], [9.192, 10.604, 10.936], [2.741, 1.845, 2.486], [6.283, 8.141, 5.798], [8.008, 0.231, 9.367], [5.246, 5.91, 6.073], [4.938, 1.102, 2.869], [7.949, 10.274, 0.995], [2.512, 0.493, 6.037], [5.173, 6.348, 9.897], [5.409, 1.473, 5.217], [8.619, 6.724, 11.041], [3.757, 2.109, 8.735], [1.733, 0.276, 3.888], [11.002, 3.883, 4.311], [3.189, 8.781, 7.592], [6.921, 6.849, 0.772], [3.279, 9.317, 9.925], [6.265, 2.496, 10.36], [11.414, 9.46, 5.521], [7.699, 6.017, 2.822], [10.741, 6.409, 0.099], [3.667, 2.568, 6.437], [10.009, 10.973, 4.325], [0.746, 1.735, 8.814], [5.217, 9.724, 7.096], [1.61, 6.177, 8.827], [3.789, 9.453, 1.489], [11.447, 0.937, 3.63], [11.321, 10.123, 0.093], [7.24, 4.881, 6.81], [6.473, 2.096, 1.435], [0.902, 1.839, 0.956], [4.797, 10.647, 3.375], [1.729, 3.731, 10.485], [4.486, 11.268, 5.614], [6.492, 9.033, 3.663], [11.839, 8.112, 10.89]]}}, "run_times": ["melt and quenches on learned NEPs in LAMMPS, and an anneal on PET-MAD-S 1.6, 6 runs (109 to 110 atoms): 3,912 to 6,514 s each on 4 vCPUs (AMD EPYC).", "r²SCAN+rVV10 relaxation in VASP, 6 runs (109 to 110 atoms): 619 to 1,476 s each on 16 vCPUs (AMD EPYC, Intel Xeon).", "r²SCAN response to a field in VASP, 4 runs (109 to 110 atoms): 1,954 to 3,350 s each on 16 vCPUs (AMD EPYC).", "r²SCAN+rVV10 force constants in VASP, 4 runs (109 to 110 atoms): 647 to 1,004 s each on 16 vCPUs (AMD EPYC, Intel Xeon).", "r²SCAN+rVV10 elastic constants in VASP, 6 runs (109 to 110 atoms): 742 to 1,553 s each on 16 vCPUs (AMD EPYC, Intel Xeon).", "HSE06 levels in VASP, 4 runs (109 to 110 atoms): 91 to 141 s each on 16 vCPUs (AMD EPYC, Intel Xeon).", "r²SCAN optical spectrum in VASP, 4 runs (109 to 110 atoms): 656 to 737 s each on 16 vCPUs (AMD EPYC)."]}